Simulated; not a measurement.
{"formula": "Y3NTe3", "space_group": "P2_1/c", "property": "electronic permittivity and Born charges", "method": {"name": "HSE06 perturbation theory, with the ions held, on the structure from r²SCAN+rVV10", "program": "dft", "known_error": "In our tests of HSE06 on 19 crystals without moments, the electronic permittivity was typically 2% from the measured one, and at worst 35% too low."}, "notes": ["The indices and the reflectance, at normal incidence, hold well below the gap and above the vibrations, and the polarisability is by Clausius and Mossotti's relation. A single permittivity is a mean over directions, and the single index and the reflectance follow from the mean electronic permittivity. The principal indices are listed lowest first, and the birefringence is their spread.", "Tensors have x along a and y in the plane of a and b, and a Born tensor is that of the atom at its site's listed position, with a row for each direction of the field. An element's sites are numbered in the structure's order.", "The structure's stability wasn't tested in HSE06.", "The values leave out spin–orbit coupling.", "The remaining notes are on the crystal's structure and ground state.", "The gap in r²SCAN+rVV10 is typically 20 to 30% too narrow, by our tests.", "With spin–orbit coupling a gap in r²SCAN+rVV10 is usually too narrow, so it needn't be nearer the real one than the gap without."], "caution": "Some of these results are doubtful; see the notes after them.", "structure": {"cell": {"a": 8.086, "b": 11.914, "c": 8.629, "beta": 108.86}, "sites": [["Y", "4e", 0.1028, 0.0236, 0.3622], ["Y", "4e", 0.2668, 0.7095, 0.1547], ["Y", "4e", 0.3391, 0.0882, 0.7952], ["N", "4e", 0.1734, 0.5349, 0.1238], ["Te", "4e", 0.0083, 0.234, 0.6871], ["Te", "4e", 0.2757, 0.5202, 0.5862], ["Te", "4e", 0.4536, 0.1916, 0.517]], "relaxed_in": "r²SCAN+rVV10", "starting_structure": "a calculated one from the Materials Project"}, "values": {"electronic_permittivity": 7.89, "refractive_index": 2.81, "principal_refractive_indices": [2.729, 2.828, 2.868], "birefringence": 0.139, "reflectance_below_the_gap": 0.226, "electronic_polarisability_Å3_per_formula_unit": 32.7, "electronic_permittivity_tensor": [[8.17, 0, 0.1], [0, 7.45, 0], [0.1, 0, 8.06]], "born_charges_e": [{"site": "Y1", "mean": 4.11, "tensor": [[4.36, -0.11, -0.2], [0.2, 3.91, -0.49], [-0.15, -0.07, 4.05]]}, {"site": "Y2", "mean": 3.83, "tensor": [[3.73, 0.48, -0.33], [0.19, 4.04, 0.26], [-0.26, 0.15, 3.74]]}, {"site": "Y3", "mean": 3.79, "tensor": [[3.88, 0.26, 0.25], [0.6, 3.31, -0.23], [0.2, 0.08, 4.19]]}, {"site": "N", "mean": -4.18, "tensor": [[-3.66, -0.14, -0.19], [0.13, -4.71, 0.3], [-0.21, 0.57, -4.18]]}, {"site": "Te1", "mean": -2.4, "tensor": [[-2.72, 0.41, -0.22], [0.27, -2.27, -0.24], [-0.27, -0.33, -2.19]]}, {"site": "Te2", "mean": -2.53, "tensor": [[-2.68, 0.06, 0.49], [0.06, -2.25, -0.57], [0.3, -0.36, -2.67]]}, {"site": "Te3", "mean": -2.63, "tensor": [[-2.91, -0.49, 0.2], [-0.69, -2.03, 0.35], [0.39, 0.38, -2.94]]}]}, "ground_state": {"method": "r²SCAN+rVV10", "program": "dft", "energy_above_hull_meV_per_atom": 0, "magnetic_order": "none"}, "notes_on_the_results": {"notes": ["Those differ slightly, which adds to the error of any difference between the runs, and can by itself fail a check.", "The field's k-mesh was a little too coarse. So HSE06's response is corrected by two thirds of the change that r²SCAN shows from that mesh to a converged one, since HSE06's electronic permittivity changed by about that share in our tests. Uncorrected, the mean electronic permittivity is 7.69.", "Where the gap without exact exchange is narrow or closed, as it is here, HSE06's electronic permittivity can be far off.", "The remaining notes are on the crystal's structure and ground state.", "The ground state's band edges weren't searched for again with spin–orbit coupling, so its gap with that may be too wide."]}, "run_times": {"this_property": ["HSE06 single point (28 atoms, 12 k-points): 49 s on 16 vCPUs (AMD EPYC).", "HSE06 DFPT permittivity and Born charges with their ground state (28 atoms, 12 k-points): 58 min on 32 vCPUs (AMD EPYC).", "r²SCAN DFPT permittivity and Born charges with their ground state (28 atoms, 12 k-points): 4.9 min on 16 vCPUs (AMD EPYC).", "r²SCAN DFPT permittivity and Born charges with their ground state (28 atoms, 32 k-points, further k-points of its own for the field's response): 3.3 min on 16 vCPUs (AMD EPYC).", "Together these used 33 vCPU-hours."]}}